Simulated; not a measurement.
{"formula": "WCr4Ru", "space_group": "F-43m", "property": "relaxed structure and formation energy", "method": {"name": "r²SCAN", "program": "dft", "known_error": "On alloys and other crystals with few anions or none in our tests, it missed measured formation enthalpies by 0.05 eV per atom and volumes by 1.5% on average. Its competing phases and elements may have used any of our builds. Put on one zero, their energies agreed within 0.13 meV per atom in nine of ten, but about one magnetic run in fifty ended in another state."}, "notes": ["A learned potential took the relaxation's first steps, and DFT finished it. No distortion of lower symmetry was looked for, except any that an order of spins or orbitals brings, so the crystal may be unstable against one.", "The values with spin–orbit coupling rest on a further run, with no atom moved. All the others leave it out.", "The hull is built from a list of measured and predicted phases of these elements, in the same method. Most of those were relaxed by a learned potential and then loosely by DFT, which in a few left the potential's cell as it was.", "In our tests the cohesive energies of 22 transition metals missed by 0.4 eV per atom on average, and a compound carries its elements' errors in proportion.", "The states at the Fermi level are averaged over about 0.1 eV.", "The formation energy is relative to bcc W, antiferromagnetic bcc Cr and hcp Ru.", "Our list of phases has no other structure of this formula, so none was compared.", "r²SCAN puts the magnetic metals Cr, Fe and Co too low in energy beside many of their compounds, so one that has been made can seem unstable, most of all where that element is among its competing phases. In our tests, the formation energies of CoSb, Co₂P, Zr₂Co, HfCo₂, FeGe, FeSi and Cr₃Si lay about 0.1 to 0.2 eV per atom above measured ones, but those of Pt's alloys with Cr or Fe (CrPt₃, FePt, FePt₃ and Fe₃Pt) lay about as far below."], "values": {"formation_energy_eV_per_atom": 0.276, "energy_above_hull_meV_per_atom": 287, "cohesive_energy_eV_per_atom": 4.43, "band_gap_eV": 0.0, "states_at_fermi_level_per_eV_per_atom": 0.83, "unenhanced_sommerfeld_coefficient_mJ_per_K2_per_mol_of_atoms": 1.96, "density_g_per_cm3": 10.91, "volume_Å3_per_atom": 12.51, "magnetic_order": "none", "formation_energy_with_spin_orbit_eV_per_atom": 0.275, "band_gap_with_spin_orbit_eV": 0.0, "states_at_fermi_level_with_spin_orbit_per_eV_per_atom": 0.79, "dimensions_of_bonding": 3, "is_polar": false, "nearest_neighbours_Å": {"Cr–Cr": 2.33, "W–Cr": 2.77, "Cr–Ru": 2.78}, "neighbours": {"W": "12 Cr at 2.77 Å and 4 Ru at 2.90 Å", "Cr": "6 Cr (3 at 2.33 and 3 at 2.40 Å), 3 W at 2.77 Å and 3 Ru at 2.78 Å [icosahedron]", "Ru": "12 Cr at 2.78 Å and 4 W at 2.90 Å"}, "lowest_mixture_of_other_formulas": [{"formula": "Cr", "share_of_atoms": 0.667}, {"formula": "WRu3", "space_group": "P6_3/mmc", "share_of_atoms": 0.222, "formation_energy_eV_per_atom": -0.051, "structure_is_from": "the Materials Project"}, {"formula": "W", "share_of_atoms": 0.111}], "energy_above_that_mixture_meV_per_atom": 287}, "structure": {"cell": {"a": 6.695}, "sites": [["W", "4a", 0, 0, 0], ["Cr", "16e", 0.6267, 0.6267, 0.6267], ["Ru", "4c", 0.25, 0.25, 0.25]], "relaxed_in": "r²SCAN", "before_relaxation": {"source": "a calculated one from the Alexandria database", "space_group": "F-43m", "cell": {"a": 6.744}, "sites": [["W", "4a", 0, 0, 0], ["Cr", "16e", 0.6265, 0.6265, 0.6265], ["Ru", "4c", 0.25, 0.25, 0.25]]}}, "notes_on_the_results": {"notes": ["No lower state came from starting with parallel or opposed spins."]}, "run_times": {"relaxation_and_ground_state": ["The learned potential PET-OMat, first guess at the structure, which DFT may not use (6 atoms): 11 s on 4 vCPUs (AMD EPYC).", "r²SCAN single point, 25 runs: from 7 s (6 atoms, 432 k-points, light settings) to 1.9 min (12 atoms, 216 k-points, spin-polarised, light settings) on 4 vCPUs (Intel Xeon), summing to 13 min.", "r²SCAN relaxation, 2 runs (6 atoms, 8×8×8 k-mesh): 11 s (4 steps) and 23 s (6 steps) on 4 vCPUs (Intel Xeon).", "r²SCAN relaxation, 7 runs: from 13 s (6 atoms, 432 k-points, spin-polarised, 8 steps) to 33 s (12 atoms, 216 k-points, spin-polarised, 10 steps) on 16 vCPUs, summing to 2.5 min.", "r²SCAN single point with band energies (6 atoms, 9×9×9 k-mesh, bands at 108 k-points): 15 s on 4 vCPUs (Intel Xeon).", "r²SCAN single point with density of states (6 atoms, 6×6×6 k-mesh, 12×12×12 k-mesh for the density of states): 12 s on 4 vCPUs (Intel Xeon).", "r²SCAN+SOC single point with density of states (6 atoms, 6×6×6 k-mesh, 12×12×12 k-mesh for the density of states): 5 s on 16 vCPUs (AMD EPYC).", "Together these used 99 vCPU-minutes."]}}